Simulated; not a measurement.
{"formula": "Ba2(CN2)ICl", "space_group": "Cm", "property": "relaxed structure and formation energy", "method": {"name": "r²SCAN+rVV10", "program": "dft"}, "notes": ["The values with spin–orbit coupling rest on a further run, with no atom moved. All the others leave it out.", "The hull is built from a list of measured and predicted phases of these elements, in the same method. Most of those were relaxed by a learned potential and then loosely by DFT, which in a few left the potential's cell as it was.", "A label such as Ba1 counts that element's sites, in the structure's order.", "Our list of phases has no other structure of this formula, so none was compared.", "The gap in r²SCAN+rVV10 is typically 20 to 30% too narrow, by our tests."], "caution": "Some of these results are doubtful; see the notes after them.", "structure": {"cell": {"a": 10.032, "b": 4.619, "c": 8.652, "beta": 95.56}, "sites": [["Ba", "2a", 0, 0, 0], ["Ba", "2a", 0.3596, 0, 0.6082], ["C", "2a", 0.6756, 0, 0.8165], ["N", "2a", 0.5617, 0, 0.8588], ["N", "2a", 0.7894, 0, 0.7748], ["I", "2a", 0.3173, 0, 0.1973], ["Cl", "2a", 0.051, 0, 0.5297]], "relaxed_in": "r²SCAN+rVV10", "before_relaxation": {"source": "a calculated one from the Open Quantum Materials Database", "space_group": "Cm", "cell": {"a": 10.369, "b": 4.657, "c": 8.216, "beta": 95.67}, "sites": [["Ba", "2a", 0, 0, 0], ["Ba", "2a", 0.3551, 0, 0.5876], ["C", "2a", 0.6766, 0, 0.799], ["N", "2a", 0.564, 0, 0.839], ["N", "2a", 0.789, 0, 0.7593], ["I", "2a", 0.3101, 0, 0.1641], ["Cl", "2a", 0.0412, 0, 0.4643]]}}, "values": {"formation_energy_eV_per_atom": -1.644, "energy_above_hull_meV_per_atom": 45, "cohesive_energy_eV_per_atom": 5.15, "band_gap_eV": 4.3, "gap_is_direct": false, "least_direct_gap_eV": 4.48, "density_g_per_cm3": 3.97, "volume_Å3_per_atom": 28.51, "magnetic_order": "none", "formation_energy_with_spin_orbit_eV_per_atom": -1.64, "band_gap_with_spin_orbit_eV": 4.28, "least_direct_gap_with_spin_orbit_eV": 4.44, "dimensions_of_bonding": 3, "is_polar": true, "nearest_neighbours_Å": {"C–N": 1.23, "Ba–N": 2.71, "Ba–Cl": 3.1, "Ba–I": 3.46}, "neighbours": {"Ba1": "3 N (2 at 2.71 and 1 at 2.73 Å) and 3 I (1 at 3.46 and 2 at 3.49 Å) [BaN₃I₃ octahedron, angles 79 to 117°]", "Ba2": "3 N (1 at 2.82 and 2 at 2.85 Å), 3 Cl (1 at 3.10 and 2 at 3.12 Å) and 1 I at 3.54 Å", "C": "2 N at 1.23 Å (180° apart)", "N1 and N2": "1 C at 1.23 Å and 3 Ba at 2.71 to 2.85 Å", "I": "4 Ba (1 at 3.46, 2 at 3.49 and 1 at 3.54 Å)", "Cl": "3 Ba (1 at 3.10 and 2 at 3.12 Å)"}, "shortest_distances_of_other_pairs_Å": {"Ba–C": 3.39}, "lowest_mixture_of_other_formulas": [{"formula": "BaCN2", "space_group": "I4/mcm", "share_of_atoms": 0.571, "formation_energy_eV_per_atom": -0.992, "structure_is_from": "our own calculations"}, {"formula": "BaICl", "space_group": "Pnma", "share_of_atoms": 0.429, "formation_energy_eV_per_atom": -2.617, "structure_is_by_analogy": true}], "energy_above_that_mixture_meV_per_atom": 45}, "notes_on_the_results": {"notes": ["DFT reaches this structure both by itself and after a learned potential has taken the relaxation's first steps. No distortion of lower symmetry was looked for, except any that an order of spins or orbitals brings, so the crystal may be unstable against one.", "The crystal's relaxation moved far from the starting structure.", "Through its 3 N and 3 I, Ba1 shares edges with 4 Ba, and corners with 7 Ba (Ba–I–Ba 105 to 121°). Through its 3 N, 1 I and 3 Cl, Ba2 shares edges with 4 Ba, and corners with 7 Ba. That count leaves out C.", "The formation energy is relative to bcc Ba, graphite, N₂ molecules, solid I₂ and Cl₂ molecules.", "No moments survive from a start with parallel spins.", "The band gap is indirect, from the zone-boundary point k = (1, 0, −0.5) to Γ. The least direct gap lies at Γ. Here k is in the reciprocal axes of the conventional cell."], "on_the_method": {"known_error": "On compounds with a large volume per atom in our tests, it missed measured formation enthalpies by 0.06 eV per atom and volumes by 1.7% on average. Its competing phases and elements may have used any of our builds. Put on one zero, their energies agreed within 0.13 meV per atom in nine of ten, but about one magnetic run in fifty ended in another state."}}, "run_times": {"relaxation_and_ground_state": ["The learned potential PET-MAD, first guess at the structure, which DFT may not use (7 atoms): 15 s on 4 vCPUs (AMD EPYC).", "r²SCAN+rVV10 single point, 4 runs (7 atoms): from 5 s (36 k-points) to 27 s (200 k-points) on 4 vCPUs (Intel Xeon), summing to 73 s.", "r²SCAN+rVV10 relaxation, 2 runs (7 atoms): 23 s (30 k-points, 7 steps) and 24 s (48 k-points, 6 steps) on 4 vCPUs (Intel Xeon).", "r²SCAN+rVV10 single point with band energies (7 atoms, 48 k-points, bands at 106 k-points): 10 s on 16 vCPUs (Intel Xeon).", "r²SCAN+rVV10 single point with band energies (7 atoms, 48 k-points, bands at 42 k-points): 20 s on 4 vCPUs (Intel Xeon).", "r²SCAN+rVV10+SOC single point with band energies (7 atoms, 36 k-points, bands at 10 k-points): 6 s on 16 vCPUs (Intel Xeon).", "Together these used 15 vCPU-minutes."]}}